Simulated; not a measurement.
{"formula": "La2SiO5", "space_group": "P2_1/c", "property": "relaxed structure and formation energy", "method": {"name": "r²SCAN", "program": "dft", "known_error": "On oxides and halides in our tests, it missed measured formation enthalpies by 0.07 eV per atom and volumes by 1% on average. Its competing phases and elements may have used one too. Put on one zero, their energies agreed within 0.13 meV per atom in nine of ten, but about one magnetic run in fifty ended in another state."}, "notes": ["A learned potential took the relaxation's first steps, and DFT finished it. No distortion of lower symmetry was looked for, except any that an order of spins or orbitals brings, so the crystal may be unstable against one.", "The hull is built from a list of measured and predicted phases of these elements, in the same method. Most of those were relaxed by a learned potential and then loosely by DFT, which in a few left the potential's cell as it was.", "A label such as La1 counts that element's sites, in the structure's order.", "A crystal with this formula and space group has been made, but this one began from another, predicted structure, and needn't have the same arrangement of atoms.", "The formation energy is relative to double hcp La, diamond Si and O₂ molecules.", "The gap in r²SCAN is typically 20 to 30% too narrow, by our tests."], "values": {"formation_energy_eV_per_atom": -3.538, "energy_above_hull_meV_per_atom": 66, "cohesive_energy_eV_per_atom": 6.88, "band_gap_eV": 4.98, "gap_is_direct": false, "least_direct_gap_eV": 5.06, "density_g_per_cm3": 5.43, "volume_Å3_per_atom": 14.74, "magnetic_order": "none", "dimensions_of_bonding": 3, "is_polar": false, "nearest_neighbours_Å": {"Si–O": 1.63, "La–O": 2.28}, "neighbours": {"La1": "8 O at 2.35 to 2.78 Å [LaO₈ cube]", "La2": "7 O at 2.28 to 2.60 Å [1 more O at 3.37 Å]", "Si": "4 O (2 at 1.63, 1 at 1.64 and 1 at 1.66 Å) [SiO₄, with angles of 98 to 123°]", "O1, O2 and O4": "1 Si at 1.63 to 1.66 Å and 3 La at 2.46 to 2.78 Å", "O3": "4 La at 2.28 to 2.58 Å", "O5": "1 Si at 1.63 Å and 2 La at 2.47 and 2.59 Å"}, "shortest_distances_of_other_pairs_Å": {"La–Si": 3.23, "La–La": 3.78}, "lowest_mixture_of_other_formulas": [{"formula": "La4SiO8", "space_group": "Pnma", "share_of_atoms": 0.542, "formation_energy_eV_per_atom": -3.635, "structure_is_by_analogy": true}, {"formula": "La2Si2O7", "space_group": "P-1", "share_of_atoms": 0.458, "formation_energy_eV_per_atom": -3.49, "structure_is_from": "the Materials Project"}], "energy_above_that_mixture_meV_per_atom": 31}, "measured": ["Measured: optical gap 4.94 eV (undoped, indirect Tauc plot, diffuse reflectance).", "Measured: optical gap 4.94 eV (undoped, indirect-allowed Tauc plot, diffuse reflectance)."], "structure": {"cell": {"a": 4.28, "b": 10.501, "c": 10.494, "beta": 90.72}, "sites": [["La", "4e", 0.2398, 0.0626, 0.139], ["La", "4e", 0.2447, 0.7081, 0.0787], ["Si", "4e", 0.3325, 0.1359, 0.7004], ["O", "4e", 0.2322, 0.2476, 0.2987], ["O", "4e", 0.2336, 0.5137, 0.2216], ["O", "4e", 0.2471, 0.5973, 0.4821], ["O", "4e", 0.2617, 0.1863, 0.5557], ["O", "4e", 0.2928, 0.6339, 0.7675]], "relaxed_in": "r²SCAN", "before_relaxation": {"source": "a calculated one from the Alexandria database", "space_group": "P2_1/c", "cell": {"a": 4.276, "b": 10.593, "c": 10.606, "beta": 90.87}, "sites": [["La", "4e", 0.2411, 0.0623, 0.1378], ["La", "4e", 0.2441, 0.7101, 0.0819], ["Si", "4e", 0.3311, 0.1351, 0.6989], ["O", "4e", 0.2314, 0.2458, 0.2951], ["O", "4e", 0.2314, 0.5148, 0.2202], ["O", "4e", 0.2452, 0.5976, 0.4824], ["O", "4e", 0.2661, 0.1849, 0.5536], ["O", "4e", 0.2923, 0.632, 0.7633]]}}, "notes_on_the_results": {"notes": ["Through its 8 O, La1 shares edges with 9 La and 2 Si, and a corner with 1 Si. Through its 7 O, La2 shares edges with 7 La and 1 Si, and corners with 4 Si. Through its 4 O, Si shares edges with 3 La, and corners with 5 La.", "The crystal lies 66 meV per atom above another structure of this formula, one from the Materials Project in space group P2_1/c too but with its atoms arranged differently. That structure has a formation energy of −3.604 eV per atom and 14.7 Å³ per atom, and is listed with 32 atoms in its primitive cell. On its own mesh of k-points, that structure's gap is 5.1 eV in r²SCAN.", "No moments survive from a start with parallel spins.", "The band gap is indirect, from the zone-boundary point k = (0.5, 0, 0) to Γ. The least direct gap lies at Γ. Here k is in the reciprocal axes of the conventional cell."]}, "run_times": {"relaxation_and_ground_state": ["The learned potential PET-MAD, first guess at the structure, which DFT may not use (32 atoms): 12 s on 4 vCPUs (AMD EPYC).", "r²SCAN single point, 2 runs (32 atoms): 8 s (24 k-points, spin-polarised) and 13 s (84 k-points) on 16 vCPUs (AMD EPYC).", "r²SCAN relaxation (32 atoms, 24 k-points, 6 steps): 12 s on 16 vCPUs (AMD EPYC).", "r²SCAN single point with band energies, 2 runs (32 atoms, 24 k-points): 9 s (bands at 10 k-points) and 19 s (bands at 75 k-points) on 16 vCPUs (AMD EPYC).", "Together these used 17 vCPU-minutes."]}}